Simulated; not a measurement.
{"formula": "Mg2RuGe2", "space_group": "C2/m", "property": "optical response and colour of a metal", "method": {"name": "r²SCAN", "program": "dft", "known_error": "In our tests on 21 metals, its reflectance near 633 nm missed the measured one by 4 percentage points in the median, but by 19 to 28 in copper, TiN and AuAl₂, and in an earlier test by 38 in VN."}, "notes": ["The spectrum is that of independent particles, without local fields or spin–orbit coupling. The free electrons' damping isn't calculated, but taken as 0.1 eV. The transitions between bands are smeared by 0.1 eV, and their lifetimes, which would smooth peaks and dips, are left out.", "A reflectance is a flat surface's at normal incidence, and the colour is that of its mirror reflection in daylight. They and ε are means over polarisations. The film is free-standing and has that mean ε, and the sunlight is AM1.5G. The sphere is far smaller than the wavelength, and a value for a range is a mean over photon energy. The dip is the lowest clear local minimum from 390 to 750 nm, and its place is only rough.", "The lowest plasmon is taken as the first energy at which ε₁ rises through zero with an ε₂ under 2, or under 5 if that zero is sharp. The strongest peak of energy loss can lie far higher. Over 8 eV ε₁ often grazes zero, so the plasmon can be many eV wide, and another zero could have counted. Its energy hasn't been tested against measurement."], "values": {"unscreened_plasma_energy_of_free_electrons_eV": 3.46, "least_unscreened_plasma_energy_over_polarisations_eV": 2.94, "polarisation_of_plasmon_and_onset": "in the direction in which the crystal conducts best", "lowest_plasmon_eV": 16.76, "interband_onset_eV": null, "reflectance_percent": {"450 nm": 46, "550 nm": 46, "633 nm": 47, "650 nm": 48}, "permittivity_at_633_nm": {"ε1": 2.1, "ε2": 16}, "dip_in_reflectance": {"wavelength_nm": 470, "reflectance_percent": 45}, "interband_ε2": {"0.5 eV": 59, "0.75 eV": 37, "1 eV": 27, "1.25 eV": 21, "1.5 eV": 18, "2 eV": 15, "3 eV": 16, "5 eV": 9.3}, "colour_CIELAB": {"L*": 74, "a*": 1, "b*": 0, "C*": 1}, "sunlight_absorbed_by_an_opaque_piece_percent": 47, "daylight_through_a_10_nm_film_percent": 30, "width_of_hyperbolic_range_eV": 0.0, "absorption_of_a_small_sphere_in_water_um2_per_um3": {"400 to 700 nm": 14, "700 to 1350 nm": 7.0}, "mean_interband_ε2_from_800_to_2500_nm": 30}, "structure": {"cell": {"a": 10.014, "b": 4.138, "c": 9.787, "beta": 117.9}, "sites": [["Mg", "4i", 0.0051, 0, 0.176], ["Mg", "4i", 0.19, 0, 0.6118], ["Ru", "4i", 0.2772, 0, 0.1338], ["Ge", "4i", 0.3572, 0, 0.9332], ["Ge", "4i", 0.4863, 0, 0.6214]], "relaxed_in": "r²SCAN", "starting_structure": "a calculated one from the Open Quantum Materials Database"}, "ground_state": {"method": "r²SCAN", "program": "dft", "energy_above_hull_meV_per_atom": 80, "magnetic_order": "none"}, "notes_on_the_results": {"notes": ["The free electrons' plasma energy is 3.46 eV (3.9 along b, 3.5 at 8° from a and 2.9 nearly perpendicular to the ab plane). The plasmon is given for light polarised in the direction in which the crystal conducts best. That polarisation's ε₁ first rises through zero at 1.60 eV, but with an ε₂ of 19 that is too damped to count as a plasmon. The lowest zero that is sharp, or has little loss, is the plasmon at 16.76 eV.", "For light polarised in the direction in which the crystal conducts best, the ε₂ of the transitions between bands is already over 1 at 0.3 eV, the lowest energy that is looked at, so no onset is given. A clear window, in which it stays under 1 just above the plasmon, is looked for only where the plasmon lies under 5 eV.", "At 633 nm, by axis, ε is 0.91 + 16i at 50° from c, 1.0 + 19i along b and 4.4 + 12i at 22° from a. Depending on the polarisation, the reflectance runs from 40 to 52%, a contrast of 12 points.", "The absorption of a small sphere of it in water has no strong, clear peak between 0.5 and 5 eV, but rises to 57 μm² per μm³ by 5 eV. The sphere's plasmon needs ε₁ near −3.5 and a small ε₂.", "From 3.05 eV to 4.01 eV, ε₁ is negative for one polarisation and positive for another, and that is the widest of several such stretches. But to count as hyperbolic it has to be larger in size than ε₂ in both, and no such range is 0.05 eV wide. Within that stretch it comes nearest at 3.52 eV, where ε is −4.2 + 17i perpendicular to the ab plane and 3.4 + 14i along a."]}, "run_times": {"this_property": ["r²SCAN single point with independent-particle optics (10 atoms, 450 k-points, 129 bands, k·p interpolation between the k-points): 47 s on 16 vCPUs (AMD EPYC)."]}}